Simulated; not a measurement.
{"formula": "BaCu3V2O8(OH)2", "space_group": "C2/m", "property": "phonon spectrum", "method": {"name": "harmonic phonons by finite displacements in r²SCAN", "program": "Our DFT code for the forces and phonopy 4.13 for the interpolation, with our own scripts for the force constants and sums", "known_error": "In our tests of r²SCAN, 11 of 136 crystals with a measured structure had an imaginary mode, and in 7 crystals whose lowest mode was at 20i to 73i cm⁻¹, VASP's lay within 9 cm⁻¹ of it."}, "notes": ["The force constants are from frozen waves at 6 distinct wavevectors, on a superlattice that is at least 11 Å across.", "Its magnetic state has less symmetry than its space group, as has any distortion that comes with it, which can split modes, and where it makes two kinds of one named point, the softer is listed.", "The LO–TO splitting is from Born charges and ε∞ found by perturbation theory in our DFT code with PBEsol+U, on the crystal as relaxed in PBEsol+U, with a U of 7 eV on Cu and 2.4 eV on V, so the longitudinal modes and the highest frequency are less sure than the rest.", "The optical frequencies at Γ are without the shift of the longitudinal modes.", "The zone's boundary is listed only where a wave doubles the cell.", "The dispersion's lines are in the reciprocal axes of the conventional cell, and run from Γ up to the wave that doubles the primitive cell. A point with * is interpolated, which is least sure for the lowest branches, and can make a real mode imaginary. At ζ = 0 the longitudinal modes have their shift for that direction.", "A negative frequency is an imaginary one.", "Wavevectors q are in the reciprocal axes of the conventional cell.", "The remaining notes are on the crystal's structure and ground state.", "r²SCAN can choose the wrong magnetic order, or give one to a crystal that really has none."], "caution": "Some of these results are doubtful; see the notes after them.", "structure": {"cell": {"a": 10.162, "b": 5.954, "c": 7.878, "beta": 118.54}, "sites": [["Ba", "2a", 0, 0, 0], ["Cu", "2c", 0, 0, 0.5], ["Cu", "4f", 0.25, 0.25, 0.5], ["V", "4i", 0.4212, 0, 0.2308], ["O", "4i", 0.2108, 0, 0.623], ["O", "4i", 0.2845, 0, 0.2949], ["O", "4i", 0.3402, 0, 0.9891], ["O", "8j", 0.0299, 0.255, 0.3184], ["H", "4i", 0.2631, 0, 0.7695]], "relaxed_in": "r²SCAN", "starting_structure": "a measured one from the Crystallography Open Database"}, "values": {"has_imaginary_modes": true, "most_imaginary_frequency_cm-1": -84, "most_imaginary_at": "q = (1, 0, 1/2)", "highest_frequency_cm-1": 2853, "optical_frequencies_at_gamma_cm-1": [-33, 22, 24, 95, 114, 115, 123, 127, 140, 153, 172, 178, 179, 184, 184, 192, 195, 202, 244, 274, 280, 295, 344, 348, 352, 359, 369, 369, 402, 410, 419, 466, 467, 524, 532, 540, 594, 676, 698, 741, 745, 827, 837, 880, 881, 1099, 1106, 1125, 1134, 2707, 2733], "highest_longitudinal_frequency_at_gamma_cm-1": 2853, "frequencies_at_zone_boundary_cm-1": {"q = (1, 0, 1/2)": [-84, 23, 36, 83, 88, 92, 96, 99, 130, 141, 150, 151, 167, 170, 176, 177, 202, 203, 207, 217, 221, 238, 257, 259, 291, 335, 335, 359, 361, 364, 381, 402, 410, 422, 469, 471, 520, 533, 544, 586, 662, 705, 760, 770, 828, 872, 883, 893, 1098, 1107, 1132, 1137, 2720, 2720], "q = (1, 0, 0)": [-73, 33, 44, 93, 95, 102, 111, 112, 135, 138, 145, 157, 166, 170, 171, 177, 194, 203, 211, 212, 226, 241, 242, 261, 295, 323, 333, 362, 367, 372, 383, 391, 414, 415, 463, 471, 520, 524, 543, 584, 662, 705, 771, 786, 831, 855, 892, 896, 1099, 1106, 1132, 1137, 2730, 2734], "q = (0, 0, 1/2)": [-60, -17, 38, 54, 60, 72, 98, 111, 128, 132, 138, 144, 149, 168, 175, 180, 181, 186, 202, 202, 224, 235, 273, 280, 295, 340, 353, 356, 357, 372, 380, 380, 419, 424, 461, 465, 522, 532, 539, 593, 674, 701, 746, 763, 836, 843, 876, 964, 1099, 1106, 1126, 1134, 2732, 2836], "q = (1/2, 1/2, 1/2)": [24, 60, 69, 79, 86, 92, 96, 116, 124, 126, 138, 151, 163, 169, 171, 175, 181, 185, 213, 226, 229, 242, 275, 281, 313, 329, 334, 345, 350, 368, 370, 385, 409, 424, 474, 475, 518, 528, 530, 590, 720, 733, 744, 750, 840, 853, 878, 892, 1106, 1108, 1128, 1136, 2727, 2729], "q = (1/2, 1/2, 0)": [27, 51, 54, 76, 86, 92, 104, 115, 121, 131, 137, 153, 166, 167, 172, 183, 186, 190, 201, 214, 234, 239, 271, 283, 303, 317, 335, 347, 360, 371, 382, 387, 404, 418, 475, 483, 518, 529, 532, 590, 717, 724, 743, 775, 835, 836, 881, 888, 1106, 1108, 1129, 1135, 2717, 2729]}, "dispersion_cm-1": {"(ζ, 0, 0)": {"ζ = 0": [-33, 0, 0, 0, 24, 38, 95, 114, 116, 123, 128, 142, 153, 172, 178, 179, 183, 184, 193, 197, 202, 272, 274, 280, 295, 344, 349, 352, 360, 369, 369, 402, 416, 419, 466, 467, 524, 532, 545, 597, 676, 698, 745, 794, 837, 841, 880, 916, 1099, 1106, 1125, 1138, 2733, 2738], "ζ = 1/2*": [-65, 31, 45, 61, 66, 88, 96, 106, 127, 130, 137, 140, 161, 176, 177, 179, 183, 191, 201, 206, 217, 250, 261, 273, 295, 337, 343, 355, 361, 369, 374, 398, 411, 422, 466, 467, 523, 527, 543, 592, 668, 701, 756, 790, 834, 847, 883, 910, 1099, 1106, 1129, 1137, 2707, 2757], "ζ = 1": [-73, 33, 44, 93, 95, 102, 111, 112, 135, 138, 145, 157, 166, 170, 171, 177, 194, 203, 211, 212, 226, 241, 242, 261, 295, 323, 333, 362, 367, 372, 383, 391, 414, 415, 463, 471, 520, 524, 543, 584, 662, 705, 771, 786, 831, 855, 892, 896, 1099, 1106, 1132, 1137, 2730, 2734]}, "(0, ζ, 0)": {"ζ = 0": [-33, 0, 0, 0, 22, 48, 95, 115, 120, 123, 127, 140, 153, 176, 178, 179, 184, 187, 192, 195, 235, 244, 274, 280, 295, 344, 348, 353, 359, 369, 369, 402, 410, 420, 466, 467, 525, 540, 544, 594, 676, 741, 745, 799, 827, 837, 881, 881, 1099, 1111, 1126, 1134, 2707, 2733], "ζ = 1/2*": [-15, 52, 56, 76, 93, 101, 103, 118, 128, 129, 134, 139, 158, 171, 172, 183, 188, 192, 199, 223, 233, 233, 273, 288, 304, 322, 337, 341, 358, 372, 373, 388, 414, 418, 467, 485, 520, 525, 537, 587, 719, 726, 746, 785, 825, 843, 879, 881, 1106, 1108, 1129, 1135, 2720, 2727], "ζ = 1": [-73, 33, 44, 93, 95, 102, 111, 112, 135, 138, 145, 157, 166, 170, 171, 177, 194, 203, 211, 212, 226, 241, 242, 261, 295, 323, 333, 362, 367, 372, 383, 391, 414, 415, 463, 471, 520, 524, 543, 584, 662, 705, 771, 786, 831, 855, 892, 896, 1099, 1106, 1132, 1137, 2730, 2734]}, "(0, 0, ζ)": {"ζ = 0": [-32, 0, 0, 0, 24, 26, 95, 114, 116, 123, 136, 140, 153, 172, 178, 183, 184, 185, 194, 202, 203, 266, 274, 283, 295, 344, 352, 355, 359, 369, 369, 402, 413, 419, 466, 467, 524, 532, 540, 595, 676, 698, 745, 760, 837, 842, 880, 959, 1099, 1106, 1125, 1134, 2733, 2852], "ζ = 1/4*": [-53, 13, 27, 34, 49, 72, 96, 99, 120, 129, 138, 141, 151, 171, 178, 181, 181, 190, 195, 202, 211, 255, 276, 278, 295, 343, 353, 357, 362, 364, 371, 395, 417, 422, 463, 466, 523, 532, 539, 593, 675, 699, 746, 761, 836, 843, 878, 962, 1099, 1106, 1125, 1134, 2732, 2844], "ζ = 1/2": [-60, -17, 38, 54, 60, 72, 98, 111, 128, 132, 138, 144, 149, 168, 175, 180, 181, 186, 202, 202, 224, 235, 273, 280, 295, 340, 353, 356, 357, 372, 380, 380, 419, 424, 461, 465, 522, 532, 539, 593, 674, 701, 746, 763, 836, 843, 876, 964, 1099, 1106, 1126, 1134, 2732, 2836]}}, "density_of_states": {"bin_width_cm-1": 200, "percent_of_modes": [32, 26, 15, 7, 7, 7, 0, 0, 0, 0, 0, 0, 0, 4, 0], "percent_imaginary": 1.3}, "mean_frequency_cm-1": null, "zero_point_energy_meV_per_atom": null, "vibrational_entropy_J_per_K_mol_atoms": null, "isochoric_heat_capacity_J_per_K_mol_atoms": null}, "ground_state": {"method": "r²SCAN", "program": "our DFT code", "energy_above_hull_meV_per_atom": 0, "magnetic_order": "antiferromagnetic"}, "notes_on_the_results": {"notes": ["There are imaginary modes at 4 of the 6 wavevectors that were calculated. The lowest calculated mode is 84i cm⁻¹ at q = (1, 0, 1/2). It has 70% of its kinetic energy on O, 16% on V and 13% on Cu. O moves furthest. So the crystal would distort at 0 K, unless zero-point motion prevents it. Heat can make such a structure stable, which harmonic phonons can't show.", "The sums over the modes don't count as values, since they need every mode to be real. With every imaginary mode, which is 1.3% of all, taken as a real one of the same size, the sums over the zone give a mean frequency of 495 cm⁻¹, a zero-point energy of 92.0 meV per atom, and at 298 K an entropy of 20.5 and a heat capacity of 17.3 J/(K·mol of atoms). The lowest gap in the spectrum runs from 425 to 461 cm⁻¹.", "The forces are those of its calculated antiferromagnetic order at 0 K.", "The remaining notes are on the crystal's structure and ground state.", "In its magnetic order, a distortion shifts atoms by up to 0.07 Å, which is averaged out in the structure that is given.", "Without a U, the gap in r²SCAN of a compound with moments on an open d shell can be several times too narrow."]}, "run_times": {"this_property": ["Our DFT code, r²SCAN single point, 248 runs (spin-polarised): from 26 s (36 atoms, 64 k-points) to 3.3 min (72 atoms, 32 k-points) on 16 vCPUs, summing to 4.4 h.", "Our DFT code, PBEsol+U single point, 2 runs (36 atoms, 24 k-points, spin-polarised): 31 to 39 s each on 4 vCPUs (AMD EPYC).", "Our DFT code, PBEsol+U single point (36 atoms, 100 k-points, spin-polarised): 37 s on 16 vCPUs (AMD EPYC).", "Our DFT code, PBEsol+U search for the lowest filling of the orbitals (36 atoms, 9 k-points, spin-polarised, light settings): 1.9 min on 4 vCPUs (AMD EPYC).", "Our DFT code, PBEsol+U relaxation (36 atoms, 24 k-points, spin-polarised, 8 steps): 35 s on 16 vCPUs (AMD EPYC).", "Our DFT code, PBEsol+U single point with band energies, 2 runs (36 atoms, 100 k-points, spin-polarised): 55 s (bands at 28 k-points) and 79 s (bands at 76 k-points) on 16 vCPUs (AMD EPYC).", "Our DFT code, PBEsol+U DFPT permittivity and Born charges with their ground state (36 atoms, 36 k-points, further k-points of its own for the field's response, spin-polarised): 83 s on 16 vCPUs (AMD EPYC).", "phonopy, phonon spectrum and thermal properties from given force constants (18 atoms): 7 s on 4 vCPUs (AMD EPYC).", "phonopy, phonon density of states from given force constants (18 atoms): 5 s on 4 vCPUs (AMD EPYC).", "phonopy, phonon dispersion from given force constants (18 atoms): 1 s on 4 vCPUs (AMD EPYC).", "Together these used 71 vCPU-hours."]}}